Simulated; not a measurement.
{"step": "Al(CH3)3F* → Al(CH3)3* + F*", "face": "RuAl(100)", "about": "Part of a network of reactions for the thermal atomic layer deposition of RuAl on itself. The slab was cut from the crystal at rev-vdW-DF2's lattice (a = 2.993 Å), and is 8.8 Å thick, with its lowest 57% of atoms held and Al outermost. In rev-vdW-DF2 it had the lowest surface energy of 8 endings of 5 low-index faces that aren't polar, each in its smallest cell, at chemical potentials midway between those of the film's equilibria with its two neighbouring solids. In rev-vdW-DF2's tests of this slab with Cl, CO and an adatom, a finer k-mesh than the energies' moved an energy of adsorption by up to 0.02 eV (0.9%), a wider cell (where the site was the same) by 0.02 eV (0.9%), and more held layers by 0.02 eV (1.2%), where the percentages are of those energies' mean size.", "method": "Plane-wave PAW DFT in our DFT code. rev-vdW-DF2 made the structures and vibrations, from starts that learned potentials proposed, and r²SCAN+rVV10, optB88-vdW and RPBE are single points on those structures. optB88-vdW is close kin to rev-vdW-DF2, so their agreement shows little, and RPBE has no dispersion, so it binds large fragments too weakly. A star marks what is adsorbed. Each fragment is alone in its cell on a clean face, where a film that grows is crowded and rough. Energies are electronic, with no zero-point energy unless they say so. The slab is Al48Ru36, with its lowest 48 atoms held, in a cell of 1.07 nm² by 25 Å, with a dipole correction. Its k-mesh is 2×2 shifted for structures and 3×3 for energies, which are extrapolated from a Gaussian smearing of 0.2 eV. Each energy had a search for lower electronic states. rev-vdW-DF2's also tested for a magnet, and the other methods have spin only where it found one. Wavenumbers are with the slab held still, so by the reduced mass the stretch of a bond to one of its atoms is too low, by up to about half where that atom is much the lighter. Reactants and products are each at their lowest found, and apart, from runs that aren't among those timed here. For a metal complex that any cycle doses, a whole silane, H2, O2, O3 and N2O, that is only among the forms in which it lands from the gas. Atoms count as bonded within 1.22 times the sum of their covalent radii plus 0.1 Å, and hollows of different stacking aren't told apart.", "search": "The learned potential PET-MAD began 18 scans and 40 guesses with the bonds half made, and refined the lowest, which it also tried at 24 other places. Another learned potential climbed from 32 copies of the lowest tops. DFT tried 2 of the lowest paths, and a lower one may exist. Moves between sites and conformers are taken to be faster than the step. One calculator jumped between all these structures, which is the likely cause of any warning on its trajectory's energy.", "known_errors": ["Against 15 barriers of small molecules on Ru, Rh, Ir and NiAl, derived from measurements (three are those of functionals that match molecular beams, one of them RPBE), the mean absolute error was 0.41 eV (46% of the mean size) in rev-vdW-DF2, 0.50 (55%) in r²SCAN+rVV10, 0.35 (39%) in optB88-vdW and 0.16 (18%) in RPBE. On average rev-vdW-DF2 put the 7 from the gas 0.56 eV (77%) too low, the 5 splittings on the surface 0.29 eV (31%) too low and the 3 recombinations 0.28 eV (22%) too high. In rev-vdW-DF2, 29 differences between them of over 0.2 eV (0.87 on average) were 58% off, and 86% had the right sign. So rev-vdW-DF2 missed our pass mark (0.2 eV and 25%, with differences under 50% off and 85% right in sign). RPBE met it. Trends between faces are barely tested. No measured case had a halogen, a precursor or a large ligand, or was on Mo or a silicide.", "In all 26 whole reactions that were checked against tabulated enthalpies (of metal halides, carbonyls and RuO₄), all four methods put the way from the gaseous precursor to the film too far uphill, by a mean 1.6 to 1.9 eV a molecule (47% to 57% of the mean size). Their spread doesn't show this error, and how it's shared among the steps is unknown.", "A random 162 steps were searched again on PET-MAD alone, about three times as hard and from another seed. In rev-vdW-DF2 its top was over 0.1 eV lower (about 14% of a typical barrier) in 24, and that much higher in 11. Only 10 of the lower ones were converged saddles that lead to the products, and those were at most 0.5 eV lower.", "As a test of the program alone, VASP made r²SCAN+rVV10 single points on the same structures for 1099 steps of smaller fragments without spin. Its barriers differed from our DFT code's by a mean 0.004 eV (0.6% of their mean size), and by at most 0.03."], "outcome": "The top is a saddle that was converged on DFT's forces, with a negative curvature along its mode. DFT relaxations from its two sides gave the structures before and after it. Those could stop at 0.05 eV/Å, so either may be a shelf and no true minimum.", "top_above_the_reactants_eV": {"rev-vdW-DF2": 0.44, "r²SCAN+rVV10": 0.59, "optB88-vdW": 0.41, "RPBE": 0.3, "range": "0.29 eV, 67% of their mean size (0.18 eV without RPBE)"}, "reaction_energy_eV": {"rev-vdW-DF2": 0.2, "r²SCAN+rVV10": 0.34, "optB88-vdW": 0.16, "RPBE": -0.05, "range": "0.39 eV, 208% of their mean size (0.18 eV without RPBE)", "signs": "differ, but only by RPBE's"}, "rates": {"about": "By transition-state theory, at kT/h over the highest in free energy of the top and the two sides, with no tunnelling, diffusion or count of equivalent paths. Where two fragments meet, a constant is per site, and is to be multiplied by both coverages. The adsorbate's atoms vibrate harmonically on a rigid slab, with imaginary modes and those under 50 cm⁻¹ raised to that, which understates the entropy of what is loosely bound.", "°C": [200, 300, 400], "forward": {"rev-vdW-DF2_zero_point_change_to_the_top_eV": -0.02, "rev-vdW-DF2_prefactor_over_the_top_at_300_°C_per_s": "1.3e+13", "log10_rate_constant_per_s": {"rev-vdW-DF2": [8.5, 9.4, 9.9], "r²SCAN+rVV10": [7.0, 8.1, 8.9], "optB88-vdW": [8.9, 9.7, 10.2], "RPBE": [10.0, 10.6, 11.0], "range": [3.0, 2.5, 2.1], "range_without_RPBE": [1.9, 1.6, 1.3]}}, "backward": {"rev-vdW-DF2_zero_point_change_to_the_top_eV": 0.0, "rev-vdW-DF2_prefactor_over_the_top_at_300_°C_per_s": "1.8e+12", "log10_rate_constant_per_s": {"rev-vdW-DF2": [9.6, 10.1, 10.4], "r²SCAN+rVV10": [9.6, 10.1, 10.4], "optB88-vdW": [9.7, 10.1, 10.4], "RPBE": [8.5, 9.2, 9.7], "range": [1.2, 0.9, 0.7], "range_without_RPBE": [0.1, 0.0, 0.0]}}}, "in_rev-vdW-DF2": {"apart": {"Al(CH3)3F*": "Al to 4 Al and 1 Ru; C to 1 Al (×3); F to 1 Al", "Al(CH3)3*": "Al to 4 Al and 1 Ru; C to 1 Al (×2)", "F*": "F to 1 Al"}, "along_the_path": {"before": {"eV_against_the_top_on_the_structures_mesh": -0.46, "parting_Al1–F14_Å": 1.95, "bonded": "Al to 4 Al and 1 Ru; C to 1 Al (×2); F to 1 Al"}, "top": {"eV_against_the_top_on_the_structures_mesh": 0.0, "parting_Al1–F14_Å": 3.36, "bonded": "Al to 4 Al and 1 Ru; C to 1 Al (×2); F to 2 Al"}, "after": {"eV_against_the_top_on_the_structures_mesh": -0.02, "parting_Al1–F14_Å": 3.59, "bonded": "Al to 4 Al and 1 Ru; C to 1 Al (×2); F to 2 Al"}}, "at_the_top": {"bonds_to_the_slab_Å": {"Al1–Al(s)": [2.59, 2.62, 2.97, 2.99], "Al1–Ru(s)": [2.65], "C2–Al(s)": [2.23], "C6–Al(s)": [2.29], "F14–Al(s)": [1.83, 2.26]}, "own_bonds_Å": {"Al1–C2": 2.15, "Al1–C6": 2.12, "Al1–C10": 1.99}, "bader_charge_e": -1.25, "bader_charges_e": {"Al1": 2.13, "C2": -0.87, "C6": -0.87, "C10": -0.69, "F14": -0.95}, "work_function_eV": {"clean": 3.36, "with_it": 3.62}, "d_band_centre_of_the_bonded_atoms_when_clean_eV": -1.24, "largest_move_of_a_slab_atom_Å": 0.39, "wavenumbers_cm-1": "73i 79 100 118 145 152 158 165 175 190 223 239 255 312 398 412 441 516 560 601 624 663 666 683 1181 1193 1215 1381 1385 1386 1399 1401 1405 2898 2899 2908 2949 2960 2962 3004 3004 3010", "structure_Å": "Al1 0.00 0.00 1.76; C2 -2.06 -0.10 2.40; H3 -3.06 -0.49 2.15; H4 -1.75 -0.75 3.23; H5 -2.21 0.91 2.79; C6 0.78 -1.84 2.45; H7 1.76 -1.52 2.83; H8 0.89 -2.91 2.17; H9 0.07 -1.90 3.30; C10 0.63 1.33 3.09; H11 0.35 1.00 4.11; H12 1.73 1.46 3.07; H13 0.19 2.33 2.95; F14 3.35 0.00 1.60; Ru(s) 0.20 0.21 -0.87; Al(s) -2.04 -0.21 0.17; Al(s) 0.65 -1.98 0.17; Al(s) 2.44 0.60 0.13; Al(s) -0.24 2.40 0.03; Al(s) 4.67 -0.97 0.04"}}, "run_times": ["a search for a fragment's poses with the learned potential PET-MAD (98 atoms): 551 s on 16 vCPUs (AMD EPYC).", "a search for a step's saddles with the learned potential PET-MAD (98 atoms): 1,452 s on 16 vCPUs (AMD EPYC).", "rev-vdW-DF2 search for a saddle and its ends in our DFT code, with the learned potential PET-MAD choosing the steps, 2 runs (98 atoms): 443 to 485 s each on 16 vCPUs (AMD EPYC).", "rev-vdW-DF2 relaxation of a slab in our DFT code (84 atoms): 28 s on 16 vCPUs (AMD EPYC).", "rev-vdW-DF2 single point on a slab in our DFT code, with a search for lower electronic states, 3 runs (84 to 98 atoms): 19 to 358 s each on 16 vCPUs (AMD EPYC).", "r²SCAN+rVV10 single point on a slab in our DFT code, with a search for lower electronic states, 2 runs (84 to 98 atoms): 89 to 319 s each on 16 vCPUs (AMD EPYC, Intel Xeon).", "optB88-vdW single point on a slab in our DFT code, with a search for lower electronic states, 2 runs (84 to 98 atoms): 41 to 42 s each on 16 vCPUs (AMD EPYC).", "RPBE single point on a slab in our DFT code, with a search for lower electronic states, 2 runs (84 to 98 atoms): 21 to 85 s each on 16 vCPUs (AMD EPYC).", "searches for saddles and their ends with a learned potential, and not DFT (98 atoms): 8 s on one shared H100.", "rev-vdW-DF2 force constants of an adsorbate by finite differences in our DFT code, 3 runs (98 atoms): 303 to 1,965 s each on 16 vCPUs (AMD EPYC, Intel Xeon)."]}